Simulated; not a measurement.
{"formula": "Be3(AsO4)2·2H2O", "space_group": "C2/c", "property": "spin–orbit splittings at the band edges", "method": {"name": "r²SCAN with spin–orbit coupling", "program": "dft", "known_error": "In our tests on 11 semiconductors with no atom heavier than tellurium, r²SCAN's split-off energies were typically 5% under the measured ones (in Carrier and Wei, arXiv:cond-mat/0403409), while its gaps are usually too narrow, and its spin splittings have had only one test against measurement (Sakano et al., arXiv:1205.3005)."}, "notes": ["The bands, and so the gap, were made self-consistent with spin–orbit coupling, with no atom moved.", "The crystal has an inversion, which with time reversal keeps every level twofold, so no band's spins are split.", "The remaining notes are on the crystal's structure and ground state.", "The gap in r²SCAN is typically 20 to 30% too narrow, by our tests."], "structure": {"cell": {"a": 16.351, "b": 4.655, "c": 9.877, "beta": 93.78}, "sites": [["Be", "4e", 0, 0.1916, 0.25], ["Be", "8f", 0.2472, 0.0543, 0.1611], ["H", "8f", 0.0647, 0.3983, 0.6909], ["H", "8f", 0.0935, 0.3316, 0.1052], ["As", "8f", 0.1545, 0.0522, 0.4018], ["O", "8f", 0.0479, 0.418, 0.1519], ["O", "8f", 0.0609, 0.0224, 0.8337], ["O", "8f", 0.1645, 0.0751, 0.0606], ["O", "8f", 0.1764, 0.4024, 0.3995], ["O", "8f", 0.2244, 0.1108, 0.8021]], "relaxed_in": "r²SCAN", "starting_structure": "a measured one from the Crystallography Open Database"}, "values": {"r²SCAN_gap_without_the_coupling_eV": 5.17, "r²SCAN_gap_with_the_coupling_eV": 5.17, "valence_top_at": "Γ", "conduction_bottom_at": "Γ", "valence_spin_splitting_meV": 0, "valence_spin_splitting_coefficient_α_eV_Å": 0, "conduction_spin_splitting_meV": 0, "conduction_spin_splitting_coefficient_α_eV_Å": 0}, "ground_state": {"method": "r²SCAN", "program": "dft", "energy_above_hull_meV_per_atom": 0, "magnetic_order": "none"}, "notes_on_the_results": {"notes": ["Without the coupling, neither edge is a threefold level that lies clear of the other bands, so no split-off energy is given."]}, "run_times": {"this_property": ["r²SCAN+SOC single point with band energies (38 atoms, 30 k-points, with a search for the band edges over many further k-points): 23 s on 16 vCPUs (AMD EPYC)."]}}